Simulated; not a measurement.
{"property": "binding of a point defect to a dislocation", "host": "GaP", "host_structure": "zinc-blende", "dislocation": "perfect screw dislocation", "burgers_vector": "1/2⟨110⟩, 3.86 Å long", "line": "⟨110⟩", "form": "glide set, reconstructed with a double period, which in r²SCAN lies 0.04 eV/Å above the lowest form found", "defect": "Bi in place of P", "series": ["Substitutes for P, and its vacancy, at the perfect screw dislocation (glide set) in GaP, by defect", "Bi in place of P at the dislocations of GaP, by dislocation"], "definition": "The defect's energy in the perfect crystal less that at its best place found at the core, each over the same cell without it, so that a positive value means attraction. The defect is defined by the atoms added and removed, and may take any shape. The main value has the Fermi level at the middle of each method's own gap, and on each side the charge that HSE06 makes stable there, among those found. The cores' own bands keep their filling.", "cell": "A periodic cell of 576 atoms, 15.4 Å long along the line, has two straight dislocations of opposite sign. Each lies 19 Å from the nearest other, and the cell was strained to cancel its mean stress, except along the line. They were begun undissociated, and the cell is too small for widely split partials. One dislocation takes the defect.", "method": "Plane-wave PAW DFT in our DFT code, at 0 K, with no vibrations or spin–orbit coupling. Every run has a cutoff of 330 eV (the middle of its fade, and below the program's default for many elements) and Gaussian smearing of 0.01 eV. r²SCAN relaxed the structures, at its own lattice. The values in HSE06 and a dielectric-dependent r²SCAN hybrid (10.7% exact exchange, which is 1/ε∞ in r²SCAN) are single points on those. Each supercell's energy follows our DFT code's search for lower electronic states, magnetic ones included. The reference is a perfect supercell of 576 atoms with the same length along the line. Forces are under 0.02 eV/Å, at the k-point (¼, ¼, ¼). Charged cells have Kumagai and Oba's correction, with r²SCAN's static permittivity (a mean of 11.4), and the two cells are aligned by the potential at the atoms farthest from the cores. A charge counts only where our own test finds its carriers bound to the defect, and not spread through the cell or along a core. A carrier that only a hybrid's own relaxation would trap is missed.", "search": "At the core the learned potential PET-MAD made 63 relaxations, from unlike sites and from random leaps. At each charge of the main search another learned potential relaxed 43 starts. DFT relaxed 23 structures: the lowest of those and some sites picked for their strain or bonding, and at other charges its own lowest and some with a bond opened. The perfect crystal was searched likewise, with 3 in DFT.", "known_errors": "This kind of calculation missed its small check against measurements. In Si, r²SCAN binds neutral O 44% and neutral B 90% more strongly than measured, and neutral Au 53% more weakly, though measurements average over sites. A weaker check of sites, mostly against images of nitride alloys, passed with 9 of 10: in eight cases in GaN, AlN and diamond (four from one experiment) r²SCAN puts the solute on the observed side of the core, as its size alone would, and in GaN it picks the dislocation that gathers more Al, but not the one that gathers more Mg. Binding energies in other hosts, and the charge levels, are unchecked. In 15 repeats, a cell with 1.8 times the atoms changed r²SCAN's binding by 0.025 eV (3%) on average, and by up to 0.08 eV (20%) for a charged dopant in GaAs. In 5, a longer line changed it by 0.016 eV (1%) on average. In 29 random cases, two searches from different seeds, one twice as wide and neither with exchanges of atoms, gave main values within 0.05 eV in 25. For a vacancy and an interstitial in SiC they differed by 0.6 and 0.7 eV (19 and 66%). In 6 cases the energy at some charge differed by over 0.1 eV, so the other charges and the levels are less sure. On 67 bindings in 14 semiconductors, r²SCAN in VASP differed by 0.024 eV (2%) on average, and at most by 0.18 eV (43%), for Cu in InP. That leaves out five in which VASP ended in another spin state, and those in which it gave no value. In 58 tests of r²SCAN, PBEsol and RPBE on small cells, these settings gave forces within 0.5% of those at 600 eV with the default cores.", "charge": {"at_the_core": 0, "in_the_perfect_crystal": 0}, "binding_energy_eV": {"r²SCAN": 0.62, "HSE06": 0.6, "dielectric-dependent r²SCAN hybrid": 0.62}, "agreement": "All find attraction. They span 0.02 eV, or 3% of their mean size.", "by_charge": {"+2": {"r²SCAN at the core": "3 Ga + 1 P at 2.57–2.72 Å, 0.0 μB, but not stable while the clean core is neutral, so the core itself may hold these carriers", "r²SCAN in the perfect crystal": "leaves holes in a band"}, "+1": {"r²SCAN at the core": "4 Ga at 2.70–2.99 Å, 1.0 μB, but not stable while the clean core is neutral, so the core itself may hold these carriers", "r²SCAN in the perfect crystal": "not calculated"}, "0": {"r²SCAN at the core": "3 Ga + 1 P at 2.61–2.69 Å, 0.0 μB", "r²SCAN in the perfect crystal": "4 Ga at 2.60–2.61 Å, 0.0 μB", "binding_eV": {"r²SCAN": 0.62, "HSE06": 0.6}}, "−1": {"r²SCAN at the core": "3 Ga + 1 P at 2.61–2.70 Å, 1.0 μB, but not stable while the clean core is neutral, so the core itself may hold these carriers", "r²SCAN in the perfect crystal": "not calculated"}, "−2": {"r²SCAN at the core": "3 Ga + 1 P at 2.61–2.70 Å, 0.0 μB, but not stable while the clean core is neutral, so the core itself may hold these carriers", "r²SCAN in the perfect crystal": "leaves electrons in a band"}}, "charge_levels": {"about": "Transitions between the charges that count, in eV above the perfect crystal's valence edge, so with no shallow, hydrogen-like ones. HSE06 has only the charges that r²SCAN makes stable, or nearly so, in or near its gap, at the core or in the crystal. The core's are given only within the window in which the clean core stays neutral, as judged by the clean array's bands and by opening a bond to trap two carriers. Here it's narrowed by a deeper trap, which separate runs found by relaxing a guest's charged form without the guest.", "r²SCAN": {"crystal's_gap": 1.85, "in_the_perfect_crystal": "none found", "window": [0.16, 1.29], "at_the_core": "none found", "binding_eV_with_the_Fermi_level_at_the_window's_ends": [0.62, 0.63]}, "HSE06": {"crystal's_gap": 2.23, "in_the_perfect_crystal": "none found", "window": [0.4, 1.68], "at_the_core": "none found", "binding_eV_with_the_Fermi_level_at_the_window's_ends": [0.6, 0.6]}}, "by_place": {"about": "r²SCAN's binding at each unlike place that it relaxed, with the charge 0 there and in the perfect crystal.", "columns": ["x from the core's middle (Å)", "y", "the clean site's volume (% over the crystal's)", "nearest atoms", "binding (eV)"], "rows": [[0.4, -0.4, 1.3, "3 Ga + 1 P at 2.61–2.69 Å", 0.62], [0.5, -0.3, 1.1, "3 Ga + 1 P at 2.61–2.69 Å", 0.62], [-1.0, 2.8, 4.9, "4 Ga at 2.60–2.68 Å", 0.38], [-3.0, -0.1, 4.7, "4 Ga at 2.60–2.68 Å", 0.38], [0.3, -0.4, 1.3, "4 Ga at 2.61–2.91 Å", 0.34], [-9.6, -9.6, 0.1, "4 Ga at 2.61 Å", 0.02, "between the dislocations"], [3.9, -0.3, -4.0, "4 Ga at 2.57–2.64 Å", -0.22]]}, "structures_in_r²SCAN": {"about": "Of the main states. Atoms are given in Å from the guest, with z along the line, and at the core y normal to {111}. The crystal's nearest neighbours are 2.36 Å apart. A Löwdin charge depends on its basis, and suits only a comparison of the two places.", "clean_core": {"period_ang": 7.71, "in_7.71_ang_of_line": {"rings_of_3_4_5_or_7_atoms": {"5": 4, "7": 8}, "atoms_without_their_four_usual_neighbours": {"Ga bonded to 1 Ga and 3 P": 2, "P bonded to 3 Ga and 1 P": 2}}, "shortest_and_longest_bonds_ang": {"Ga–P": [2.3, 2.52], "P–P": [2.3, 2.3], "Ga–Ga": [2.62, 2.62]}, "least_and_greatest_bond_angle_deg": [91, 127]}, "at_the_core": {"ang_from_the_core's_middle": 0.6, "clean_site's_Voronoi_volume_percent_over_the_crystal's": 1.3, "clean_site's_neighbours": {"Ga": 3, "P": 1}, "electron's_potential_energy_at_the_clean_site_over_the_far_atoms'_eV": -0.54, "nearest_atoms": "3 Ga + 1 P at 2.61–2.69 Å", "ang_off_its_site": 0.1, "host_atoms_that_moved_over_0.3_bonds": 0, "Lowdin_charge_e": 0.33, "moment_added_to_the_cell_muB": 0.0, "atoms": ["Bi 0.00 0.00 0.00", "Ga -0.03 -2.60 0.28", "Ga -1.73 1.25 1.52", "P 0.13 -0.04 -2.66", "Ga 2.31 0.95 1.01", "P 3.45 0.07 -0.92", "Ga 2.27 0.90 -2.76", "P -1.43 3.39 0.49", "P 1.19 -3.22 -1.58", "P -2.30 -3.04 -0.26", "P -3.73 0.17 1.08", "P 1.08 -3.04 2.37", "Ga 0.83 4.04 -0.07", "Ga 0.00 -2.29 -3.44", "P 2.06 3.24 1.70"]}, "in_the_perfect_crystal": {"nearest_atoms": "4 Ga at 2.60–2.61 Å", "ang_off_its_site": 0.0, "host_atoms_that_moved_over_0.3_bonds": 0, "Lowdin_charge_e": 0.19, "moment_added_to_the_cell_muB": 0.0, "relaxation_volume_from_the_cell's_pressure_ang3": 18.2, "atoms": ["Bi 0.00 0.00 0.00", "Ga -1.23 0.87 -2.12", "Ga -1.23 0.87 2.12", "Ga 2.46 0.87 0.00", "Ga 0.00 -2.61 0.00", "P 0.00 0.00 3.91", "P 0.00 0.00 -3.91", "P 1.13 -3.21 1.96", "P 1.13 -3.21 -1.96", "P 3.40 0.00 1.96", "P 3.40 0.00 -1.96", "P -2.27 -3.21 0.00", "P 2.27 3.21 0.00", "P -1.14 3.21 -1.96", "P -1.14 3.21 1.96", "P -3.40 0.00 1.96", "P -3.40 0.00 -1.96"]}}, "run_times": ["r²SCAN relaxation of the host alone in the dipole's cell, with a search for lower electronic states, in our DFT code (576 atoms): 46 s on one H200.", "a search of a defect's sites and shapes, with the learned potential PET-MAD, 2 runs (576 atoms): 163 to 229 s each on 16 vCPUs (AMD EPYC, AMD EPYC 9755).", "r²SCAN relaxation of the defect in the dipole's cell, with a search for lower electronic states, in our DFT code, 23 runs (576 atoms): 44 to 126 s each on one H100.", "relaxations with a learned potential, and not DFT, 8 runs (576 atoms): 3 to 13 s each on one shared H100.", "r²SCAN relaxation of the host after the guest has left, in the dipole's cell, with a search for lower electronic states, in our DFT code, 3 runs (576 atoms): 57 to 66 s each on one H100.", "HSE06 single point of the defect in the dipole's cell, with a search for lower electronic states, in our DFT code, 5 runs (576 atoms): 95 to 108 s each on one H100.", "HSE06 single point of the host alone in the dipole's cell, with a search for lower electronic states, in our DFT code (576 atoms): 79 s on one H200.", "r²SCAN relaxation of carriers that the clean core traps, in the dipole's cell, with a search for lower electronic states, in our DFT code, 4 runs (576 atoms): 43 to 82 s each on one H200.", "HSE06 single point of carriers that the clean core traps, in the dipole's cell, with a search for lower electronic states, in our DFT code (576 atoms): 101 s on one H100.", "HSE06 single point of carriers that the clean core traps, in the dipole's cell, with a search for lower electronic states, in our DFT code, 2 runs (576 atoms): 78 to 92 s each on one H200.", "dielectric-dependent r²SCAN hybrid single point of the defect in the dipole's cell, with a search for lower electronic states, in our DFT code (576 atoms): 126 s on one H100.", "dielectric-dependent r²SCAN hybrid single point of the host alone in the dipole's cell, with a search for lower electronic states, in our DFT code (576 atoms): 114 s on one H200.", "r²SCAN relaxation of the host alone in the perfect supercell, with a search for lower electronic states, in our DFT code (576 atoms): 35 s on one H200.", "r²SCAN relaxation of the defect in the perfect supercell, with a search for lower electronic states, in our DFT code, 3 runs (576 atoms): 42 to 66 s each on one H100.", "HSE06 single point of the defect in the perfect supercell, with a search for lower electronic states, in our DFT code (576 atoms): 90 s on one H100.", "HSE06 single point of the host alone in the perfect supercell, with a search for lower electronic states, in our DFT code (576 atoms): 79 s on one H200.", "dielectric-dependent r²SCAN hybrid single point of the defect in the perfect supercell, with a search for lower electronic states, in our DFT code (576 atoms): 123 s on one H100.", "dielectric-dependent r²SCAN hybrid single point of the host alone in the perfect supercell, with a search for lower electronic states, in our DFT code (576 atoms): 112 s on one H200."]}